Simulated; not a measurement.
{"formula": "AgPdIrO6", "space_group": "P-31c", "property": "magnetic moments under pressure", "method": {"name": "r²SCAN, from cells of slightly less and more volume with the shape and atoms relaxed, at 0 K", "program": "dft", "known_error": "In our tests of r²SCAN on three strongly magnetic metals, the net moment's fall with pressure was within 12% of the measured one in two of them, but three times too small in YFe₂, and in 29 crystals whose d ln m/d ln V was 1 or more, another meta-GGA found no magnetic order in half, and typically differed by a factor of two in the rest."}, "notes": ["The values leave out spin–orbit coupling.", "The remaining notes are on the crystal's structure and ground state.", "Without a U, r²SCAN can turn an insulating oxide or halide with moments into a metal.", "The magnetic orders were compared without spin–orbit coupling, which is strong on Ir, and can change which is lowest.", "r²SCAN can give a metal moments that are too large, or that the real one lacks, and can choose the wrong order."], "caution": "The crystal's structure or ground state is in some doubt; see the notes after the results.", "structure": {"cell": {"a": 5.172, "c": 9.217}, "sites": [["Ag", "2b", 0, 0, 0], ["Pd", "2c", "1/3", "2/3", 0.25], ["Ir", "2d", "2/3", "1/3", 0.25], ["O", "12i", 0.01, 0.3733, 0.6348]], "relaxed_in": "r²SCAN", "starting_structure": "a calculated one from the Alexandria database"}, "values": {"log_moment_slope_with_log_volume": 1.0, "hydrostatic_bulk_modulus_GPa": 91.0}, "ground_state": {"method": "r²SCAN", "program": "dft", "energy_above_hull_meV_per_atom": 72, "magnetic_order": "ferromagnetic", "kind_of_order_is_decided_in_this_method": false}, "notes_on_the_results": {"notes": ["With 2% less and more volume (steps of 0.02 in ln V), and the shape and atoms relaxed, in the same magnetic order, the pressure changes by +1.96 and −1.68 GPa, which is a bulk modulus of 91.0 GPa. Each 1% of volume changes a by 0.12% and c by 0.76%.", "The integral of the spin density's size, which is 0.24 μB per atom, changes by −2.45% when squeezed and by +1.56% when stretched, so d ln m/d ln V is 1.00. The net moment changes by −0.037 and +0.022 μB per formula unit.", "The remaining notes are on the crystal's structure and ground state.", "The magnetic order is undecided, since the lowest states are too close to rank with confidence."]}, "run_times": {"this_property": ["r²SCAN relaxation in a fixed cell, 5 runs (18 atoms, 600 k-points, spin-polarised): from 35 s (1 step) to 59 s (3 steps) on 16 vCPUs (Intel Xeon), summing to 3.8 min."]}}